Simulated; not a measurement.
{"formula": "La2IrPt3Ga4", "space_group": "P-4m2", "property": "orbital make-up of the electronic states", "method": {"name": "r²SCAN, with Löwdin's projections of the states", "program": "our DFT code", "known_error": "In our tests on 61 crystals, our DFT code and VASP agreed within 0.05 eV on a centre and 1 point on a share nine times in ten, but another choice of orbitals often changes a share by 10 to 60% of itself, and typically moves a centre by 0.1 eV, or by 0.3 for an early metal's d and 0.7 for a metal's p."}, "notes": ["Our DFT code projects the states on free atoms' orbitals, made orthogonal by Löwdin's method, and our own script averages over energy, so counts and shares are approximate.", "A shell's centre is the mean energy of the middle 80% of its filled states, over all its element's atoms, and its marks are the means around their 10% and 90% points. Its count includes its share of the bonds, so a formally empty shell has one too.", "Energies are from the Fermi level, and states are counted down to −12 eV, or −17 for La 5d, Ga 4s and Ga 4p. A shell may have gaps between its marks, so its centre is a mean and needn't be a level. Weight in a distant band can pull a mark far out, and the centre too.", "Densities of states are of both spins, and are converged to about 5%, except beside narrow peaks and in dips. Those at the Fermi level are averaged over about 0.1 eV, so beside a steep edge they take in its tail.", "The rest of the states lies in shells that aren't named, such as most elements' outer s, or in no orbital, as between the atoms. Most metals' empty p shells aren't projected on, so their neighbours' counts and shares take in part of that weight.", "The d shell of La is wide enough to take in part of the neighbours' states, so its weight in the filled states and at the Fermi level can be too high.", "The f shell of La is empty in the free atom, so its count is mixed in from other states, and its weight in the filled states and at the Fermi level depends much on the projection.", "These states are calculated without spin–orbit coupling, which would split Ir 5d and Pt 5d."], "structure": {"cell": {"a": 4.294, "c": 10.446}, "sites": [["La", "2g", 0, 0.5, 0.2491], ["Ir", "1a", 0, 0, 0], ["Pt", "1b", 0.5, 0.5, 0], ["Pt", "2g", 0, 0.5, 0.6327], ["Ga", "1c", 0.5, 0.5, 0.5], ["Ga", "1d", 0, 0, 0.5], ["Ga", "2g", 0, 0.5, 0.8734]], "relaxed_in": "r²SCAN", "starting_structure": "a calculated one from the Alexandria database"}, "values": {"filled_shells": {"La 5d": {"electrons_per_atom": 2.0, "centre_eV": -2.87, "lower_mark_eV": -7.2, "upper_mark_eV": -0.3}, "La 4f": {"electrons_per_atom": 0.2, "centre_eV": -2.04, "lower_mark_eV": -4.9, "upper_mark_eV": -0.2}, "Ir 5d": {"electrons_per_atom": 8.0, "centre_eV": -2.7, "lower_mark_eV": -4.9, "upper_mark_eV": -1.4}, "Pt 5d": {"electrons_per_atom": 8.9, "centre_eV": -3.7, "lower_mark_eV": -5.2, "upper_mark_eV": -2.2}, "Ga 4s": {"electrons_per_atom": 1.2, "centre_eV": -6.88, "lower_mark_eV": -9.0, "upper_mark_eV": -1.6}, "Ga 4p": {"electrons_per_atom": 2.1, "centre_eV": -3.32, "lower_mark_eV": -6.6, "upper_mark_eV": -0.4}}, "states_at_the_fermi_level_per_eV_per_atom": 0.65, "mean_states_per_eV_per_atom_in_ranges_from_the_fermi_level": {"−1.5 to 0 eV": 0.45, "−0.3 to 0 eV": 0.57, "0 to 0.3 eV": 0.53, "0 to 1.5 eV": 0.5}, "shares_at_the_fermi_level_percent": {"Ga 4p": 36, "La 5d": 29, "Pt 5d": 13, "Ir 5d": 6, "Ga 4s": 4, "La 4f": 4, "the rest": 9}, "states_at_the_fermi_level_per_eV_per_atom_of_its_element": {"La 5d": 0.93, "La 4f": 0.12, "Ir 5d": 0.4, "Pt 5d": 0.27, "Ga 4s": 0.066, "Ga 4p": 0.58}}, "ground_state": {"method": "r²SCAN", "program": "our DFT code", "energy_above_hull_meV_per_atom": 0, "magnetic_order": "none"}, "notes_on_the_results": {"notes": ["Within 1.5 eV of the Fermi level the density of states, per eV and atom and averaged over about 0.1 eV, is highest (0.65) at the Fermi level. Within 1.5 eV of the Fermi level it is lowest (0.32) at −1.35 eV."]}, "run_times": {"this_property": ["Our DFT code, r²SCAN single point with density of states (10 atoms, 256 k-points, 1,575-point k-mesh for the density of states): 37 s on 16 vCPUs (AMD EPYC)."]}}